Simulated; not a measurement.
{"subject": "A step of wet etching: the Si–N bond of Si(OH)₃–NHSiH₃, attacked in water by water, helped by F⁻, with 3 further water molecules", "context": "The cluster is a free molecule that stands for one site of silicon nitride, with no lattice to hold it. The etchant is met in ammonium fluoride. Clusters and etchants are crossed systematically, so this needn't be a workable etch, and one step's rate isn't a film's etch rate.", "cluster_smiles": "O[Si:1](O)(O)[NH:2][SiH3]", "etchant_smiles": "[OH2:3].[F-]", "numbered_atoms": "1 is the centre, 2 leaves it, and 3 or an atom like it attacks. Protons on N, O, S and halogens are free to move, so the names are of the starting forms.", "total_charge": -1, "method": {"search": "A learned potential (OrbMol-v2), with a correction for the solvent that we fitted to DFT, searched at random for the complexes, intermediates and saddles, with protons passing directly or by way of the other molecules. It kept only paths on which the named etchant breaks the named bond, though a water may bind the centre too, and which leave the cluster's other bonds whole. So an attack by another of the molecules, on another bond or on a capping group may be faster. Most of that search ran on a quicker network that we taught to copy the potential, which then refined the lowest. All structures are closed shells, so no path by way of radicals, or of the solid's own electrons and holes, was searched.", "structures_and_vibrations": "B3LYP-D4 in PySCF, in a C-PCM continuum of water with SMD's radii (but at least 2 Å for metals), then converged the lowest candidates, followed each saddle downhill to both its ends by relaxations in short steps, and gave the vibrations, by differences of its forces. Its basis is def2-SVP on H to F, and def2-TZVP on heavier atoms without the main groups' f functions, with diffuse functions on N, chalcogens and halogens. Every structure, vibration and energy here is from DFT or beyond. ", "energies": "Final energies are single points by PySCF, in the def2-TZVPD basis with density fitting, in SMD's continuum of water at 25 °C, with SMD18's radii for Br and I and at least 2 Å for each metal. Elements past Kr have def2's scalar-relativistic core potentials, and there is no other relativity, no spin–orbit coupling and no counterpoise correction. The second continuum is C-PCM, with 1.2 times the van der Waals radii (1.32 Å for H, and at least 2.4 Å for metals) and no surface tensions. The values in a vacuum are on the same structures. There most ions with two or more negative charges don't bind their last electrons, which only the basis holds in. CCSD(T) is a composite estimate of its basis limit in a vacuum, with ωB97M-V's solvation energy added: Hartree–Fock in quadruple zeta, MP2's correlation extrapolated from triple and quadruple zeta (both by PySCF), and Psi4's DLPNO-CCSD(T) less its local MP2 in triple zeta, with its normal cut-offs, but for a tight one on pairs and looser ones on triples. The bases are jun-cc-pV(n+d)Z for H, B to F and Al to Cl, cc-pwCVnZ for the d block, and aug-cc-pwCVnZ less its highest diffuse shell for the heavier p block, with core potentials from Cu on. The d block's outer cores and the heavier p block's d shells are correlated, and other cores are frozen. On 14 small reactions of ours, the local approximation was 0.014 eV (0.6% of their mean size) from canonical CCSD(T) on average, and at most 0.04 eV (3%), and bound every complex a little too weakly.", "charges_and_bond_orders": "Charges, Wiberg's bond orders (both in intrinsic atomic orbitals) and frontier levels are ωB97M-V's in SMD. Atoms are numbered by their lines in that point's own structure, and angles are in degrees.", "free_energies": "A free energy adds to each method's energy the zero-point and thermal terms of a rigid rotor and harmonic oscillator, with Grimme's free-rotor entropy for soft modes, at 1 mol/L. Each state is the lowest arrangement that was found for it, with no symmetry number or entropy of conformers, so values are for one bond. Changes of conformer and of hydrogen bonds, the moves of protons away from an intermediate's centre or within the reactants' and products' complexes, and a metal's uptake of water are all taken to be fast.", "barriers_and_rates": "The barrier is the largest rise in free energy along the path, from the separate reactants, their complex, or any intermediate that is reached before that rise's top. B3LYP-D4, with estimated thermal terms, judges which minima off the path are so reached. But where such a minimum seemed deep enough to raise the barrier, and its way in lay within about 30 kJ/mol of that top, ωB97M-V at 25 °C settles it for all methods. Every method's barrier is along the path that is lowest by ωB97M-V, which needn't be its own lowest. Rates are Eyring's, with no tunnelling or recrossing. The continuum is that of pure water at 25 °C at every temperature, which is a rough stand-in for a hot or concentrated bath, and its own entropy is counted in the energy. Bringing molecules together costs a gas's entropy here, so a barrier from the separate reactants probably grows too fast with temperature, by roughly 15 kJ/mol in 100 K, and these rates give no reliable activation energy."}, "known_errors": "These calculations missed their check against measurements, in every method. On 31 measured rates of molecules in water, ωB97M-V's barriers are 13 kJ/mol (17%) off on average, which is over a hundredfold in rate. It orders 49 of 53 clearly different pairs of molecules' rates rightly, but its differences are about as far off as the measured ones are large. Against 19 etch rates of Si, Ge and their compounds, each taken as one site's barrier, it's 27 kJ/mol (30%) off, and orders only 16 of 21 clear pairs rightly, so it doesn't predict selectivities. Its 22 activation energies are 30 kJ/mol (51%) too low on average. No molecule tested an oxidation, fluoride's attack on Si, or any bond of Si or Ge but Si–O, and nothing tested HfO₂, ZrO₂, a low-k film or any III–V compound but AlN. For Si–N bonds, ωB97M-V's barriers are 38 kJ/mol (40%) too low on average against six etch rates of silicon nitride, and they wrongly make it faster than silica in dilute HF. Water's own path also runs in such a bath, so a barrier above water's doesn't mean that this etchant slows the step. In our own tests, three new searches in place of the one, with an earlier and less thorough way of following them up, moved 102 barriers by 4 kJ/mol (6%) on average, 13 of them by over 10, and by at most 26. Converging and vibrating the structures again in a triple-zeta basis on every atom moved 21 smaller cases' barriers by 1.2 kJ/mol (1.4%) on average, and by at most 4. The forces leave out the grid's response. Adding it, on a finer grid, moved 34 structures' free energies by 0.3 kJ/mol on average (0.4% of a typical barrier), and by at most 3.", "separate_reactants": {"about": "The zero of every level is the cluster alone at 1 mol/L, and the etchant together with its waters at 1 mol/L, each in the continuum. The etchant's waters are arranged as in a further search, for forms with fewer hydrogen bonds, whose softer vibrations lower the free energy. ", "cluster": {"centre": "Si2", "centre's_charge": 1.91, "centre's_neighbours": [{"atoms": "Si2–N5", "group": "NH(Si), which leaves", "length_ang": 1.702, "bond_order": 0.78, "charge": -1.22, "hydrogen_bonds_accepted": 0}, {"atoms": "Si2–O1", "group": "OH", "length_ang": 1.643, "bond_order": 0.74, "charge": -0.91, "hydrogen_bonds_accepted": 0, "angle_from_the_leaving_atom": 114}, {"atoms": "Si2–O3", "group": "OH", "length_ang": 1.643, "bond_order": 0.74, "charge": -0.91, "hydrogen_bonds_accepted": 0, "angle_from_the_leaving_atom": 103}, {"atoms": "Si2–O4", "group": "OH", "length_ang": 1.643, "bond_order": 0.74, "charge": -0.91, "hydrogen_bonds_accepted": 0, "angle_from_the_leaving_atom": 115}], "highest_filled_eV": -9.897, "lowest_empty_eV": 0.642}, "etchant_with_its_waters": {"molecules": "F⁻ + 4 H₂O", "highest_filled_eV": -11.175, "imaginary_modes_counted_as_real_per_cm": ["52i", "10i"]}}, "mechanism": "direct: no adduct of the new group was found to lie on the path", "lowest_path_found": [{"point": "the reactants' complex", "molecules": "Si₂H₇NO₃ + F⁻ + 4 H₂O", "free_energy_at_25_C_kJ_per_mol": {"ωB97M-V": 29.4, "PBE0-D3(BJ)": 20.9, "r²SCAN-D4": 17.5, "LC-ωPBE-D3(BJ)": 33.8, "ωB97M-V in C-PCM": 17.5}, "energy_without_thermal_terms_by_ωB97M-V_kJ_per_mol": -56.9, "centre": "Si2", "centre's_charge": 1.88, "centre's_neighbours": [{"atoms": "Si2–N5", "group": "NH(Si), which leaves", "length_ang": 1.709, "bond_order": 0.77, "charge": -1.21, "hydrogen_bonds_accepted": 0}, {"atoms": "Si2–O1", "group": "OH", "length_ang": 1.627, "bond_order": 0.78, "charge": -0.96, "hydrogen_bonds_accepted": 0, "angle_from_the_leaving_atom": 104}, {"atoms": "Si2–O3", "group": "OH", "length_ang": 1.667, "bond_order": 0.69, "charge": -0.89, "hydrogen_bonds_accepted": 1, "angle_from_the_leaving_atom": 112}, {"atoms": "Si2–O4", "group": "OH", "length_ang": 1.632, "bond_order": 0.78, "charge": -0.95, "hydrogen_bonds_accepted": 0, "angle_from_the_leaving_atom": 110}]}, {"point": "saddle 1", "what": "Between the two ends of its descents, Si2–O9 forms, Si2–N5 breaks and H21 moves from O9 to F8.", "unstable_mode_per_cm": "196i", "that_mode_mostly_changes": ["Si2–N5"], "free_energy_at_25_C_kJ_per_mol": {"ωB97M-V": 92.5, "PBE0-D3(BJ)": 91.6, "r²SCAN-D4": 82.5, "LC-ωPBE-D3(BJ)": 98.2, "ωB97M-V in C-PCM": 89.0}, "energy_without_thermal_terms_by_ωB97M-V_kJ_per_mol": 19.4, "centre": "Si2", "centre's_charge": 1.84, "centre's_neighbours": [{"atoms": "Si2–N5", "group": "NH₂(Si), which leaves", "length_ang": 2.383, "bond_order": 0.2, "charge": -0.97, "hydrogen_bonds_accepted": 0}, {"atoms": "Si2–O1", "group": "OH", "length_ang": 1.672, "bond_order": 0.7, "charge": -0.93, "hydrogen_bonds_accepted": 0, "angle_from_the_leaving_atom": 80}, {"atoms": "Si2–O3", "group": "OH", "length_ang": 1.669, "bond_order": 0.7, "charge": -0.92, "hydrogen_bonds_accepted": 0, "angle_from_the_leaving_atom": 80}, {"atoms": "Si2–O4", "group": "O", "length_ang": 1.589, "bond_order": 0.93, "charge": -1.07, "hydrogen_bonds_accepted": 2, "angle_from_the_leaving_atom": 86}, {"atoms": "Si2–O9", "group": "OH", "length_ang": 1.772, "bond_order": 0.54, "charge": -0.83, "hydrogen_bonds_accepted": 1, "angle_from_the_leaving_atom": 172}], "other_changing_bonds": [{"atoms": "F8–H21", "length_ang": 1.04, "bond_order": 0.52}, {"atoms": "O9–H21", "length_ang": 1.347, "bond_order": 0.3}]}, {"point": "the products' complex", "molecules": "SiH₄O₄ + SiH₅N + F⁻ + 3 H₂O", "free_energy_at_25_C_kJ_per_mol": {"ωB97M-V": 3.0, "PBE0-D3(BJ)": -3.6, "r²SCAN-D4": -12.4, "LC-ωPBE-D3(BJ)": 8.5, "ωB97M-V in C-PCM": -7.0}, "energy_without_thermal_terms_by_ωB97M-V_kJ_per_mol": -83.9, "centre": "Si2", "centre's_charge": 1.92, "centre's_neighbours": [{"atoms": "Si2–N5", "group": "NH₂(Si), which leaves", "length_ang": 3.756, "bond_order": 0, "charge": -1.0, "hydrogen_bonds_accepted": 1}, {"atoms": "Si2–O1", "group": "OH", "length_ang": 1.626, "bond_order": 0.78, "charge": -0.94, "hydrogen_bonds_accepted": 0}, {"atoms": "Si2–O3", "group": "OH", "length_ang": 1.632, "bond_order": 0.76, "charge": -0.95, "hydrogen_bonds_accepted": 0}, {"atoms": "Si2–O4", "group": "OH", "length_ang": 1.663, "bond_order": 0.69, "charge": -0.91, "hydrogen_bonds_accepted": 1}, {"atoms": "Si2–O11", "group": "OH", "length_ang": 1.626, "bond_order": 0.79, "charge": -0.96, "hydrogen_bonds_accepted": 0}], "imaginary_modes_counted_as_real_per_cm": ["15i"]}], "barrier": {"at_25_C_kJ_per_mol": {"ωB97M-V": 92.5, "PBE0-D3(BJ)": 91.6, "r²SCAN-D4": 82.5, "LC-ωPBE-D3(BJ)": 98.2, "ωB97M-V in C-PCM": 89.0}, "range_over_the_methods_kJ_per_mol": 15.7, "that_range_as_percent_of_ωB97M-V's_barrier": 17, "by_ωB97M-V_it_runs": "from the separate reactants to saddle 1", "its_parts_by_ωB97M-V_kJ_per_mol": {"energy_in_a_vacuum": -31.6, "the_continuum": 51.0, "zero_point_energy": 8.7, "thermal_enthalpy": -6.3, "minus_T_times_entropy": 70.7}, "the_same_rise_by_the_structures'_B3LYP-D4_kJ_per_mol": 97.6}, "rates": [{"celsius": 25, "barrier_by_ωB97M-V_kJ_per_mol": 92.5, "log10_of_the_rate_per_second_with_1_mol_per_L_of_etchant": {"ωB97M-V": -3.4, "PBE0-D3(BJ)": -3.3, "r²SCAN-D4": -1.7, "LC-ωPBE-D3(BJ)": -4.4, "ωB97M-V in C-PCM": -2.8}, "log10_of_the_dilute_rate_constant_from_the_separate_reactants_by_ωB97M-V_L_per_mol_s": -3.4}, {"celsius": 80, "barrier_by_ωB97M-V_kJ_per_mol": 105.2, "log10_of_the_rate_per_second_with_1_mol_per_L_of_etchant": {"ωB97M-V": -2.7, "PBE0-D3(BJ)": -2.6, "r²SCAN-D4": -1.2, "LC-ωPBE-D3(BJ)": -3.5, "ωB97M-V in C-PCM": -2.2}}], "another_path": {"mechanism": "associative: the centre takes a new group, and the bond breaks afterwards", "points": ["the reactants' complex", {"point": "saddle 2", "what": "Between the two ends of its descents, Si2–O9 forms.", "unstable_mode_per_cm": "141i", "that_mode_mostly_changes": ["Si2–O9"], "free_energy_at_25_C_kJ_per_mol": {"ωB97M-V": 107.0, "PBE0-D3(BJ)": 105.9, "r²SCAN-D4": 96.3, "LC-ωPBE-D3(BJ)": 108.9, "ωB97M-V in C-PCM": 101.7}, "energy_without_thermal_terms_by_ωB97M-V_kJ_per_mol": 16.5, "centre": "Si2", "centre's_charge": 1.82, "centre's_neighbours": [{"atoms": "Si2–N5", "group": "NH₂(Si), which leaves", "length_ang": 1.935, "bond_order": 0.44, "charge": -0.93, "hydrogen_bonds_accepted": 0}, {"atoms": "Si2–O1", "group": "OH", "length_ang": 1.643, "bond_order": 0.75, "charge": -0.95, "hydrogen_bonds_accepted": 0, "angle_from_the_leaving_atom": 91}, {"atoms": "Si2–O3", "group": "OH", "length_ang": 1.662, "bond_order": 0.72, "charge": -0.92, "hydrogen_bonds_accepted": 0, "angle_from_the_leaving_atom": 91}, {"atoms": "Si2–O4", "group": "O", "length_ang": 1.593, "bond_order": 0.91, "charge": -1.05, "hydrogen_bonds_accepted": 3, "angle_from_the_leaving_atom": 98}, {"atoms": "Si2–O9", "group": "OH₂", "length_ang": 2.221, "bond_order": 0.26, "charge": -0.76, "hydrogen_bonds_accepted": 0, "angle_from_the_leaving_atom": 172}]}, {"point": "intermediate 1", "what": "an adduct", "molecules": "Si₂H₉NO₄ + F⁻ + 3 H₂O", "free_energy_at_25_C_kJ_per_mol": {"ωB97M-V": 103.4, "PBE0-D3(BJ)": 98.9, "r²SCAN-D4": 88.6, "LC-ωPBE-D3(BJ)": 104.7, "ωB97M-V in C-PCM": 100.3}, "energy_without_thermal_terms_by_ωB97M-V_kJ_per_mol": 9.4, "centre": "Si2", "centre's_charge": 1.82, "centre's_neighbours": [{"atoms": "Si2–N5", "group": "NH₂(Si), which leaves", "length_ang": 2.02, "bond_order": 0.37, "charge": -0.94, "hydrogen_bonds_accepted": 0}, {"atoms": "Si2–O1", "group": "OH", "length_ang": 1.68, "bond_order": 0.68, "charge": -0.93, "hydrogen_bonds_accepted": 0, "angle_from_the_leaving_atom": 86}, {"atoms": "Si2–O3", "group": "OH", "length_ang": 1.676, "bond_order": 0.7, "charge": -0.92, "hydrogen_bonds_accepted": 0, "angle_from_the_leaving_atom": 86}, {"atoms": "Si2–O4", "group": "O", "length_ang": 1.6, "bond_order": 0.9, "charge": -1.08, "hydrogen_bonds_accepted": 2, "angle_from_the_leaving_atom": 91}, {"atoms": "Si2–O9", "group": "OH₂", "length_ang": 1.889, "bond_order": 0.44, "charge": -0.76, "hydrogen_bonds_accepted": 0, "angle_from_the_leaving_atom": 172}]}, {"point": "saddle 3", "what": "Between the two ends of its descents, Si2–N5 breaks and H21 moves from O9 to F8.", "unstable_mode_per_cm": "185i", "that_mode_mostly_changes": ["Si2–N5"], "free_energy_at_25_C_kJ_per_mol": {"ωB97M-V": 97.7, "PBE0-D3(BJ)": 95.3, "r²SCAN-D4": 84.7, "LC-ωPBE-D3(BJ)": 104.1, "ωB97M-V in C-PCM": 90.8}, "energy_without_thermal_terms_by_ωB97M-V_kJ_per_mol": 14.4, "note": "By ωB97M-V, with the thermal terms, it lies under a neighbouring minimum, and so is no barrier from that side.", "centre": "Si2", "centre's_charge": 1.83, "centre's_neighbours": [{"atoms": "Si2–N5", "group": "NH₂(Si), which leaves", "length_ang": 2.355, "bond_order": 0.21, "charge": -0.97, "hydrogen_bonds_accepted": 0}, {"atoms": "Si2–O1", "group": "OH", "length_ang": 1.676, "bond_order": 0.69, "charge": -0.93, "hydrogen_bonds_accepted": 0, "angle_from_the_leaving_atom": 80}, {"atoms": "Si2–O3", "group": "OH", "length_ang": 1.673, "bond_order": 0.69, "charge": -0.92, "hydrogen_bonds_accepted": 0, "angle_from_the_leaving_atom": 80}, {"atoms": "Si2–O4", "group": "O", "length_ang": 1.593, "bond_order": 0.92, "charge": -1.08, "hydrogen_bonds_accepted": 2, "angle_from_the_leaving_atom": 86}, {"atoms": "Si2–O9", "group": "OH", "length_ang": 1.766, "bond_order": 0.55, "charge": -0.84, "hydrogen_bonds_accepted": 1, "angle_from_the_leaving_atom": 171}], "other_changing_bonds": [{"atoms": "F8–H21", "length_ang": 1.052, "bond_order": 0.5}, {"atoms": "O9–H21", "length_ang": 1.333, "bond_order": 0.32}]}, "the products' complex"], "barrier_at_25_C_kJ_per_mol": {"ωB97M-V": 107.0, "PBE0-D3(BJ)": 105.9, "r²SCAN-D4": 96.3, "LC-ωPBE-D3(BJ)": 108.9, "ωB97M-V in C-PCM": 101.7}}, "net_reaction": {"about": "That bond's reaction with the neutral reagent, between separate molecules in the continuum with no explicit water, each at 1 mol/L but for water, which is pure. Against eight measured equilibria, ωB97M-V's net reactions are 28 kJ/mol (109%) too favourable for the four in which HF replaces a borate's OH, and 6 (47%) off on average for the rest.", "smiles": "O + O[Si](O)(O)N[SiH3] >> N[SiH3] + O[Si](O)(O)O", "free_energy_at_25_C_kJ_per_mol": {"ωB97M-V": -37.4, "PBE0-D3(BJ)": -35.2, "r²SCAN-D4": -40.4, "LC-ωPBE-D3(BJ)": -33.6, "CCSD(T)": -36.3, "ωB97M-V in C-PCM": -41.5}, "energy_without_thermal_terms_by_ωB97M-V_kJ_per_mol": -22.4}, "other_saddles_or_held_points": {"about": "These are the structures' own B3LYP-D4 energies, with no thermal terms, above the reactants' complex. None is on the paths above.", "list": [{"between": ["the products' complex", "an adduct"], "is_a_saddle": true, "energy_kJ_per_mol": 38.1, "changing_bonds_ang": ["Si–N 2.42"]}, {"between": ["the reactants' complex", "an adduct"], "is_a_saddle": true, "energy_kJ_per_mol": 48.0, "changing_bonds_ang": ["Si–F 2.29"]}, {"between": ["the reactants' complex", "an adduct"], "is_a_saddle": true, "energy_kJ_per_mol": 78.7, "changing_bonds_ang": ["Si–O 1.94", "F–H 1.17", "O–H 1.18"]}, {"between": ["intermediate 1", "an adduct"], "is_a_saddle": true, "energy_kJ_per_mol": 86.1, "changing_bonds_ang": ["O–H 1.17", "O–H 1.25"]}, {"between": ["the products' complex", "an adduct"], "is_a_saddle": true, "energy_kJ_per_mol": 86.4, "changing_bonds_ang": ["Si–N 2.38"]}, {"between": ["an adduct", "an adduct"], "is_a_saddle": true, "energy_kJ_per_mol": 87.3, "changing_bonds_ang": ["O–H 1.26", "O–H 1.06", "O–H 1.44", "O–H 1.17"]}, {"between": ["an adduct", "an adduct"], "is_a_saddle": true, "energy_kJ_per_mol": 91.3, "changing_bonds_ang": ["N–H 1.34", "F–H 1.37", "O–H 1.06", "O–H 1.19"]}, {"between": ["the reactants' complex", "an adduct"], "is_a_saddle": true, "energy_kJ_per_mol": 92.5, "changing_bonds_ang": ["O–H 1.22", "Si–O 1.97", "O–H 1.21", "O–H 1.63"]}, {"between": ["the reactants' complex", "an adduct"], "is_a_saddle": true, "energy_kJ_per_mol": 94.8, "changing_bonds_ang": ["Si–O 1.90", "O–H 1.18", "F–H 1.16"]}, {"between": ["an adduct", "an adduct"], "is_a_saddle": true, "energy_kJ_per_mol": 97.5, "changing_bonds_ang": ["O–H 1.18", "O–H 1.06", "F–H 1.17", "O–H 1.20", "O–H 1.23", "O–H 1.46"]}]}, "starts_in_the_search": 8550, "series": ["Si–NHSiH₃, with NH₂ or OH on the centre, in which what changes is the number of OH groups on the centre", "Si–NHSiH₃, with OH or F on the centre, in which what changes is the number of F groups on the centre", "Si(OH)–NHSiH₃, with OH or NHSiH₃ on the centre, in which what changes is the number of NHSiH₃ groups on the centre", "Si(OH)₃ bound to N, in which what changes is the group that leaves", "Si(OH)₃ bound to SiH₃ through a bridge, in which what changes is the bridge", "Si(OH)₃–NHSiH₃ with each etchant"], "structures_ang": {"the separate cluster": ["O 0.000 -0.064 -2.437", "Si -0.489 0.270 -0.905", "O 0.130 1.678 -0.326", "O -2.114 0.338 -1.137", "N 0.019 -0.865 0.258", "Si 0.918 -0.615 1.723", "H 0.947 -0.204 -2.588", "H -0.049 2.507 -0.793", "H -2.675 0.465 -0.358", "H -0.240 -1.836 0.075", "H 2.266 -0.049 1.460", "H 1.068 -1.937 2.377", "H 0.219 0.311 2.650"], "the reactants' complex": ["O -0.437 -1.418 0.254", "Si -1.415 -0.126 0.103", "O -1.244 0.591 -1.392", "O -1.122 1.083 1.160", "N -2.987 -0.752 0.338", "Si -3.463 -2.372 0.725", "O 1.094 2.078 -1.895", "F 2.070 -1.205 0.161", "O 1.094 2.545 0.832", "O 2.851 0.646 1.790", "O 2.846 -0.053 -2.022", "H 0.569 -1.321 0.211", "H -1.409 0.031 -2.166", "H -0.310 1.654 1.044", "H -3.755 -0.085 0.252", "H -4.942 -2.384 0.844", "H -2.875 -2.842 2.006", "H -3.061 -3.344 -0.325", "H 1.766 1.359 -1.986", "H 0.245 1.595 -1.803", "H 1.766 1.920 1.201", "H 1.187 2.464 -0.148", "H 2.557 -0.110 1.205", "H 2.614 0.379 2.690", "H 3.776 0.190 -1.901", "H 2.585 -0.523 -1.179"], "saddle 1": ["O 0.331 -0.167 2.598", "Si 0.204 -0.384 0.946", "O -0.953 -1.504 0.511", "O 0.621 0.807 -0.019", "N -1.779 0.871 1.364", "Si -2.397 1.577 -0.122", "O 0.782 0.311 -2.557", "F 1.433 -3.516 -0.490", "O 1.573 -1.494 0.770", "O 0.276 -2.399 -2.831", "O 0.990 3.211 0.958", "H 1.059 -0.672 2.991", "H -0.624 -2.303 0.074", "H -1.493 1.571 2.052", "H -2.428 0.237 1.835", "H -3.839 1.923 0.015", "H -2.274 0.611 -1.234", "H -1.649 2.817 -0.412", "H 1.696 0.502 -2.816", "H 0.739 0.514 -1.561", "H 1.526 -2.642 0.068", "H 2.403 -1.040 0.559", "H 0.470 -1.436 -2.721", "H 0.687 -2.822 -2.054", "H 0.845 2.280 0.596", "H 1.801 3.149 1.480"], "the products' complex": ["O 0.702 1.318 1.970", "Si 0.669 0.235 0.757", "O -0.770 -0.534 0.758", "O 0.756 0.966 -0.735", "N -1.383 3.112 2.030", "Si -1.912 3.499 0.408", "O 0.659 -4.209 -0.143", "F 2.450 -2.458 -0.795", "O -1.137 -2.373 -1.177", "O 0.991 -1.231 -2.615", "O 1.954 -0.732 0.996", "H -0.052 1.981 2.010", "H -0.950 -1.213 0.049", "H -1.015 3.902 2.566", "H -2.083 2.645 2.613", "H -2.363 2.240 -0.226", "H -3.025 4.485 0.354", "H -0.750 4.060 -0.318", "H 1.402 -3.590 -0.399", "H 1.529 1.524 -0.910", "H -0.621 -3.127 -0.804", "H -0.510 -1.985 -1.831", "H 0.889 -0.364 -2.176", "H 1.601 -1.723 -2.003", "H 0.796 -5.008 -0.673", "H 2.174 -1.423 0.291"], "saddle 2": ["O -0.271 -1.921 0.274", "Si 0.172 -0.456 0.872", "O 0.634 -0.389 2.467", "O 0.424 0.786 -0.093", "N -1.656 -0.055 1.364", "Si -2.913 -0.378 0.099", "O 2.918 1.308 -0.707", "F 1.678 -3.108 -0.841", "O 2.266 -1.122 0.548", "O -1.374 2.720 -0.225", "O 0.215 0.295 -2.732", "H 0.429 -2.462 -0.209", "H 1.567 -0.605 2.608", "H -1.693 0.932 1.649", "H -1.887 -0.584 2.214", "H -4.042 0.539 0.364", "H -3.333 -1.781 0.273", "H -2.333 -0.131 -1.230", "H 3.293 1.937 -0.073", "H 1.944 1.234 -0.467", "H 2.205 -1.928 -0.067", "H 2.737 -0.411 0.063", "H -0.672 2.006 -0.203", "H -1.713 2.705 -1.132", "H 0.288 0.460 -1.752", "H 1.117 0.410 -3.063"], "intermediate 1": ["O -0.140 -0.350 2.038", "Si -0.683 -0.571 0.463", "O -1.792 -1.799 0.195", "O -0.302 0.480 -0.681", "N -2.265 0.557 1.017", "Si -1.926 2.311 0.845", "O 1.917 1.775 -0.484", "F 0.765 -2.980 -1.917", "O 0.729 -1.786 0.152", "O 0.323 -0.579 -3.060", "O 3.087 -0.497 0.388", "H 0.650 -0.854 2.276", "H -1.421 -2.666 -0.019", "H -2.569 0.312 1.965", "H -3.049 0.294 0.408", "H -2.161 2.716 -0.552", "H -0.562 2.612 1.314", "H -2.895 3.022 1.719", "H 1.807 2.438 0.213", "H 1.015 1.298 -0.548", "H 0.739 -2.336 -0.787", "H 1.627 -1.360 0.227", "H 0.508 -1.505 -2.781", "H 0.082 -0.142 -2.194", "H 3.741 -0.784 -0.267", "H 2.772 0.393 0.071"], "saddle 3": ["O 0.285 -0.252 2.226", "Si -0.275 -0.514 0.668", "O -1.521 -1.621 0.521", "O -0.112 0.652 -0.405", "N -2.060 0.755 1.533", "Si -2.946 1.557 0.243", "O 2.172 1.858 -0.518", "F 0.778 -2.793 -1.892", "O 0.978 -1.669 0.202", "O -0.046 -0.215 -2.918", "O 3.425 -0.439 0.180", "H 1.044 -0.806 2.461", "H -1.235 -2.501 0.236", "H -1.609 1.413 2.173", "H -2.626 0.126 2.108", "H -4.300 1.964 0.714", "H -3.132 0.639 -0.900", "H -2.216 2.778 -0.157", "H 2.186 2.530 0.179", "H 1.253 1.417 -0.453", "H 0.867 -2.308 -0.963", "H 1.889 -1.278 0.195", "H 0.228 -1.143 -2.805", "H -0.080 0.129 -1.975", "H 3.080 0.454 -0.090", "H 3.974 -0.734 -0.563"]}, "run_times": ["search by a learned potential (OrbMol-v2) plus a model of solvation (26 atoms): 816 s on 32 vCPUs (AMD EPYC).", "convergence of saddles, with the descents to their ends, by B3LYP-D4 in C-PCM water, in PySCF, 18 runs (26 atoms): 61 to 1,158 s each on 8 vCPUs (AMD EPYC, Intel Xeon).", "relaxation of the lowest candidates by B3LYP-D4 in C-PCM water, in PySCF, 3 runs (26 atoms): 325 to 339 s each on 8 vCPUs (AMD EPYC, Intel Xeon).", "vibrations by B3LYP-D4 in C-PCM water, in PySCF, 6 runs (26 atoms): 466 to 932 s each on 16 vCPUs (AMD EPYC, Intel Xeon).", "def2-TZVPD single points in PySCF, in four functionals in SMD water, and in ωB97M-V also in C-PCM and a vacuum, 14 runs (3 to 26 atoms): 18 to 1,324 s each on 4 vCPUs (AMD EPYC, Intel Xeon).", "search by a learned potential (OrbMol-v2) plus a model of solvation, 2 runs (13 atoms): 157 to 417 s each on 16 vCPUs (AMD EPYC).", "relaxation of the lowest candidates by B3LYP-D4 in C-PCM water, in PySCF, 5 runs (3 to 13 atoms): 17 to 172 s each on 4 vCPUs (AMD EPYC).", "vibrations by B3LYP-D4 in C-PCM water, in PySCF, 5 runs (3 to 13 atoms): 7 to 272 s each on 4 vCPUs (AMD EPYC).", "search by a learned potential (OrbMol-v2) plus a model of solvation, 3 runs (3 to 9 atoms): 10 to 208 s each on 4 vCPUs (AMD EPYC)."]}